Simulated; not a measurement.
{"formula": "ScTa4Mn5", "space_group": "P4/mmm", "property": "optical response and colour of a metal", "method": {"name": "r²SCAN", "program": "dft", "known_error": "In our tests on 21 metals, its reflectance near 633 nm missed the measured one by 4 percentage points in the median, but by 19 to 28 in copper, TiN and AuAl₂, and in an earlier test by 38 in VN."}, "notes": ["The spectrum is that of independent particles, without local fields or spin–orbit coupling. The free electrons' damping isn't calculated, but taken as 0.1 eV. The transitions between bands are smeared by 0.1 eV, and their lifetimes, which would smooth peaks and dips, are left out.", "A reflectance is a flat surface's at normal incidence, and the colour is that of its mirror reflection in daylight. They and ε are means over polarisations. The film is free-standing and has that mean ε, and the sunlight is AM1.5G. The sphere is far smaller than the wavelength, and a value for a range is a mean over photon energy.", "These are the figures of the magnetic order that is given, and can change much with that order. The plasma energy and colour can be far off if the moments are false.", "The lowest plasmon is taken as the first energy at which ε₁ rises through zero with an ε₂ under 2, or under 5 if that zero is sharp. The strongest peak of energy loss can lie far higher. Over 8 eV ε₁ often grazes zero, so the plasmon can be many eV wide, and another zero could have counted. Its energy hasn't been tested against measurement.", "The remaining notes are on the crystal's structure and ground state.", "r²SCAN can give a metal moments that are too large, or that the real one lacks, and can choose the wrong order.", "r²SCAN's large moments on Mn made several metals' volumes over 5% too large in our tests."], "structure": {"cell": {"a": 3.056, "c": 16.392}, "sites": [["Sc", "1a", 0, 0, 0], ["Ta", "2g", 0, 0, 0.2221], ["Ta", "2g", 0, 0, 0.4076], ["Mn", "1d", 0.5, 0.5, 0.5], ["Mn", "2h", 0.5, 0.5, 0.1223], ["Mn", "2h", 0.5, 0.5, 0.3139]], "relaxed_in": "r²SCAN", "starting_structure": "a calculated one from the Alexandria database"}, "values": {"unscreened_plasma_energy_of_free_electrons_eV": 3.63, "least_unscreened_plasma_energy_over_polarisations_eV": 1.82, "polarisation_of_plasmon_and_onset": "across c", "lowest_plasmon_eV": 20.5, "interband_onset_eV": null, "reflectance_percent": {"450 nm": 54, "550 nm": 53, "633 nm": 56, "650 nm": 56}, "permittivity_at_633_nm": {"ε1": 7.0, "ε2": 28}, "interband_ε2": {"0.5 eV": 49, "0.75 eV": 38, "1 eV": 27, "1.25 eV": 25, "1.5 eV": 25, "2 eV": 27, "3 eV": 22, "5 eV": 14}, "colour_CIELAB": {"L*": 78, "a*": 2, "b*": 0, "C*": 2}, "sunlight_absorbed_by_an_opaque_piece_percent": 44, "daylight_through_a_10_nm_film_percent": 18, "width_of_hyperbolic_range_eV": 0.0, "absorption_of_a_small_sphere_in_water_um2_per_um3": {"400 to 700 nm": 9.9, "700 to 1350 nm": 4.2}, "mean_interband_ε2_from_800_to_2500_nm": 31}, "ground_state": {"method": "r²SCAN", "program": "dft", "energy_above_hull_meV_per_atom": 75, "magnetic_order": "ferromagnetic"}, "notes_on_the_results": {"notes": ["The free electrons' plasma energy is 3.63 eV (4.3 across c and 1.8 along c). The plasmon is given for light polarised across c, where the crystal conducts best. That polarisation's ε₁ first rises through zero at 0.92 eV, but with an ε₂ of 28 that is too damped to count as a plasmon. The lowest zero that is sharp, or has little loss, is the plasmon at 20.50 eV.", "For light polarised across c, the ε₂ of the transitions between bands is already over 1 at 0.3 eV, the lowest energy that is looked at, so no onset is given. A clear window, in which it stays under 1 just above the plasmon, is looked for only where the plasmon lies under 5 eV.", "The absorption of a small sphere of it in water has no strong, clear peak between 0.5 and 5 eV, but rises to 38 μm² per μm³ by 5 eV. The sphere's plasmon needs ε₁ near −3.5 and a small ε₂.", "From 0.3 eV, the lowest energy that is looked at, to 0.91 eV, ε₁ is negative for one polarisation and positive for another, and that is the widest of several such stretches. But to count as hyperbolic it has to be larger in size than ε₂ in both, and no such range is 0.05 eV wide. Within that stretch it comes nearest at 0.52 eV, where ε is −43 + 54i across c and 27 + 62i along c."]}, "run_times": {"this_property": ["r²SCAN single point with independent-particle optics (10 atoms, 576 k-points, 288-point k-mesh for the optics, 170 bands, k·p interpolation between the k-points, spin-polarised): 4.8 min on 4 vCPUs (AMD EPYC)."]}}